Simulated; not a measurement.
{"formula": "CaYMn2O6", "space_group": "Pmn2_1", "property": "plasma frequency and Fermi velocity", "method": {"name": "r²SCAN+U (U = 1.7 eV on Mn)", "program": "The DFT code and BoltzTraP2 26.3.1", "known_error": "In our tests on 28 metals, its plasma frequencies missed the measured ones by 13% in the median and were mostly too high, most of all in the magnets Fe and FeSn, at 1.7 and 2.6 times the measured."}, "notes": ["BoltzTraP2 interpolated the bands from 420 irreducible k-points. The sums over the Fermi surface are at 300 K, without spin–orbit coupling. The plasma frequency is Drude's, unscreened. All electrons are taken to have one mean free path λ, which isn't calculated. Correlations that make electrons heavier are left out.", "These figures depend on the U, and this method can leave a real Mott insulator metallic.", "These are the figures of the magnetic order that is given, and can change much with that order.", "The remaining notes are on the crystal's structure and ground state.", "r²SCAN+U can choose the wrong magnetic order, or give one to a crystal that really has none."], "caution": "The crystal's structure or ground state is in some doubt; see the notes after the results.", "values": {"plasma_frequency_eV": 2.6, "rms_fermi_velocity_1e5_m_per_s": 4.33, "resistivity_times_mean_free_path_1e-16_ohm_m2": 33.9, "lowest_plasma_frequency_eV": 2.23, "highest_plasma_frequency_eV": 2.8, "resistivity_times_mean_free_path_along_best_axis_1e-16_ohm_m2": 29.5, "resistivity_times_mean_free_path_along_worst_axis_1e-16_ohm_m2": 45.4, "spin_polarisation_of_current_percent": 100}, "structure": {"cell": {"a": 7.483, "b": 5.461, "c": 5.286}, "sites": [["Ca", "2a", 0, 0.1992, 0], ["Y", "2a", 0, 0.6886, 0.4742], ["Mn", "4b", 0.25, 0.2461, 0.4887], ["O", "2a", 0, 0.2774, 0.5703], ["O", "2a", 0, 0.7731, 0.8934], ["O", "4b", 0.2022, 0.9498, 0.29], ["O", "4b", 0.2061, 0.4604, 0.1986]], "relaxed_in": "r²SCAN+U (U = 1.7 eV on Mn)", "starting_structure": "a calculated one from the Materials Project"}, "ground_state": {"method": "r²SCAN+U", "program": "dft", "energy_above_hull_meV_per_atom": 0, "magnetic_order": "ferromagnetic"}, "notes_on_the_results": {"notes": ["The plasma frequency is 2.80 eV along b, 2.73 along c and 2.23 along a, with a root mean square of 2.60.", "The resistivity times λ is 29.5 × 10⁻¹⁶ Ω m² along b, 30.7 along c and 45.4 along a, with a harmonic mean of 33.9.", "The mean plasma frequency is 2.60 eV for the majority spin and 0.00 eV for the minority spin, which add in squares. In these sums the two spins have 0.15 and 0.00 states per eV and atom. With one relaxation time, the current's spin polarisation is 100%, in favour of the majority spin.", "The remaining notes are on the crystal's structure and ground state.", "The crystal's relaxation began in space group Pm with 20 atoms in the primitive cell, and ended within 0.03 Å of the higher symmetry of space group Pmn2_1.", "The crystal comes out as a metal with its U, which suits insulators: a U favours moments, and an order of charges or orbitals that would open a gap can be missed."]}, "run_times": {"this_property": ["r²SCAN+U single point with band energies, 5 runs (20 atoms, 420 k-points, spin-polarised): from 53 s (bands at 72 k-points) to 2.1 min (bands at 420 k-points) on 16 vCPUs (AMD EPYC), summing to 7.8 min.", "BoltzTraP2, band interpolation and Boltzmann transport, 3 runs (20 atoms, 4 bands): from 4 s (72 irreducible k-points) to 6 s (420 irreducible k-points) on 4 vCPUs (AMD EPYC), summing to 14 s.", "Together these used 2.1 vCPU-hours."]}}